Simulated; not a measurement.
{"formula": "MnCo2Sn3", "space_group": "Cmmm", "property": "orbital make-up of the electronic states", "method": {"name": "r²SCAN, with Löwdin's projections of the states", "program": "our DFT code", "known_error": "In our tests on 61 crystals, our DFT code and VASP agreed within 0.05 eV on a centre and 1 point on a share nine times in ten, but another choice of orbitals often changes a share by 10 to 60% of itself, and typically moves a centre by 0.1 eV, or by 0.3 for an early metal's d and 0.7 for a metal's p."}, "notes": ["Our DFT code projects the states on free atoms' orbitals, made orthogonal by Löwdin's method, and our own script averages over energy, so counts and shares are approximate.", "A shell's centre is the mean energy of the middle 80% of its filled states, over all its element's atoms, and its marks are the means around their 10% and 90% points. Its count includes its share of the bonds, so a formally empty shell has one too.", "Energies are from the Fermi level, and states are counted down to −12 eV, or −17 for Sn 5s and Sn 5p. A shell may have gaps between its marks, so its centre is a mean and needn't be a level. Weight in a distant band can pull a mark far out, and the centre too.", "Densities of states are of both spins, and are converged to about 5%, except beside narrow peaks and in dips. Those at the Fermi level are averaged over about 0.1 eV, so beside a steep edge they take in its tail.", "The rest of the states lies in shells that aren't named, such as most elements' outer s, or in no orbital, as between the atoms. Most metals' empty p shells aren't projected on, so their neighbours' counts and shares take in part of that weight.", "These states are calculated without spin–orbit coupling, which would split Sn 5p.", "The remaining notes are on the crystal's structure and ground state.", "r²SCAN puts the magnetic metals Cr, Fe and Co too low in energy beside many of their compounds, so one that has been made can seem unstable, most of all where that element is among its competing phases. r²SCAN puts grey tin, the reference for Sn, about 0.1 eV per atom too far below white tin, the metal (against the real difference in Mehl et al., arXiv:2010.07168). So a metal's formation energy can be about 0.1 eV too high for each Sn atom, as our fit to measured intermetallics also finds, with a wide scatter. That changes its energy above the hull only where elemental Sn is a competing phase.", "A non-collinear magnetic order, of which none was calculated, may be lower.", "r²SCAN can give a metal moments that are too large, or that the real one lacks, and can choose the wrong order."], "caution": "The crystal's structure or ground state is in some doubt; see the notes after the results.", "structure": {"cell": {"a": 5.464, "b": 8.919, "c": 4.401}, "sites": [["Mn", "2a", 0, 0, 0], ["Co", "4e", 0.25, 0.25, 0], ["Sn", "2b", 0.5, 0, 0], ["Sn", "4j", 0, 0.1754, 0.5]], "relaxed_in": "r²SCAN", "starting_structure": "a calculated one from the Open Quantum Materials Database"}, "values": {"filled_shells": {"Mn 3d": {"electrons_per_atom": 5.8, "centre_eV": -2.71, "lower_mark_eV": -4.5, "upper_mark_eV": -0.9}, "Co 3d": {"electrons_per_atom": 8.0, "centre_eV": -1.98, "lower_mark_eV": -3.7, "upper_mark_eV": -0.7}, "Sn 5s": {"electrons_per_atom": 1.5, "centre_eV": -7.95, "lower_mark_eV": -10.4, "upper_mark_eV": -3.7}, "Sn 5p": {"electrons_per_atom": 2.8, "centre_eV": -3.66, "lower_mark_eV": -7.6, "upper_mark_eV": -1.1}}, "states_at_the_fermi_level_per_eV_per_atom": 0.32, "mean_states_per_eV_per_atom_in_ranges_from_the_fermi_level": {"−1.5 to 0 eV": 0.94, "−0.3 to 0 eV": 0.36, "0 to 0.3 eV": 0.46, "0 to 1.5 eV": 0.61}, "shares_at_the_fermi_level_percent": {"Co 3d": 53, "Sn 5p": 26, "Mn 3d": 13, "Sn 5s": 4, "the rest": 5}, "states_at_the_fermi_level_per_eV_per_atom_of_its_element": {"Mn 3d": 0.26, "Co 3d": 0.5, "Sn 5s": 0.022, "Sn 5p": 0.17}}, "ground_state": {"method": "r²SCAN", "program": "our DFT code", "energy_above_hull_meV_per_atom": 83, "magnetic_order": "antiferromagnetic"}, "notes_on_the_results": {"notes": ["Within 1.5 eV of the Fermi level the density of states, per eV and atom and averaged over about 0.1 eV, is highest (1.55) at −1.35 eV. Within 1.5 eV of the Fermi level it is lowest (0.31) at −0.05 eV.", "The remaining notes are on the crystal's structure and ground state.", "In its magnetic order, a distortion strains the crystal by up to 0.2% and shifts atoms by up to 0.06 Å, which is averaged out in the structure that is given."]}, "run_times": {"this_property": ["Our DFT code, r²SCAN single point with density of states (12 atoms, 288 k-points, 1,400-point k-mesh for the density of states, spin-polarised): 2.3 min on 16 vCPUs (AMD EPYC)."]}}